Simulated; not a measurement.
{"material": "amorphous SiO₂/largely crystalline HfO₂ with an oxide layer of 75% Pb and 25% Sc", "family": "dipole layers between amorphous silica and largely crystalline hafnia", "design": {"dopant": "Sc", "codopant": "Pb", "share": 75}, "added_cations_1e14_per_cm2": {"Pb": 5.44, "Sc": 1.81}, "method": "Learned potentials made this structure. NEP89 quenched the two films, and PET-MAD relaxed them, and then, with every mass set to 25 u, melted the middle of the stack at 5000 K, held it at 3200 K for 4.5 ps, cooled it to 1400 K in 9 ps and then to 100 K, and relaxed it. r²SCAN at 500 eV (PAW, Γ point, dipole correction) then relaxed it for up to 12 steps, towards 0.12 eV/Å. Atoms tagged 0 stayed where the potentials put them, and those tagged 2 moved as one body. The undoped stacks' and crystalline oxides' values were calculated beforehand in the DFT code, with the same PAW files. A threshold shift is the vacuum step of a blank, which is the same stack with a layer of HfO₂, less this stack's.", "check_against_measurements": "This method missed its check: for six elements, differences between mean shifts were 0.32 V off, where 0.25 was allowed and predicting no change gives 0.44. That supports a large change's direction, and not its size. The other quantities are unchecked. No measured shift was compared for Pb. Measured with Sc alone, in other stacks: −0.05 V for a whole film of its oxide, with fixed charge taken out (Adachi et al., ECS Transactions 11(4), 157, 2007).", "limits": "There is no silicon channel, gate metal or fixed charge, and the layer was put at the interface by hand. The potentials have no explicit long-range electrostatics. PET-MAD's energies favour large dipoles more than r²SCAN's do, so it probably exaggerates differences between layers. The slab's free faces can set its gap. The melt's height is fixed by an assumed volume for each oxide, which the added thickness mostly repeats.", "note": "This is one small glass. Its step scatters from glass to glass by 0.6 to 1.2 V, depending on the layer, so only the mean of many is a prediction. A state's shares are as the DFT code divides it among the atoms, and another division would give other shares.", "zero_of_the_shifts": "The blank only adds HfO₂ to HfO₂, which should shift nothing, yet its vacuum step lies 0.26 ± 0.05 V from that of the stack with no layer, for an unknown cause. So the zero of these shifts is unsure by about that much, and those from the blank were mostly more negative than the measured ones.", "threshold_shift_of_all_cells_V": {"mean": -0.781, "standard_error": 0.069, "cells": 127, "mean_from_the_stack_with_no_layer": -0.507}, "r2SCAN": {"vacuum_step_hafnia_less_silica_eV": -0.07, "slab_gap_eV": 3.345, "highest_filled_state_shares": {"O": 0.72, "Si": 0.0, "Hf": 0.03, "Pb": 0.24, "Sc": 0.0}, "lowest_empty_state_shares": {"O": 0.4, "Si": 0.01, "Hf": 0.09, "Pb": 0.48, "Sc": 0.03}, "threshold_shift_V": -1.784, "largest_force_left_eV_per_angstrom": 0.077, "dopants": {"Pb": {"effective_coordination_number": 3.22, "oxygen_bond_angstrom": 2.299, "share_of_its_oxygens_on_Si": 0.0, "share_of_its_oxygens_on_Hf": 0.95}, "Sc": {"effective_coordination_number": 3.86, "oxygen_bond_angstrom": 2.003, "share_of_its_oxygens_on_Si": 0.43, "share_of_its_oxygens_on_Hf": 0.43}}, "Si_O_Si_bridges": 46, "oxygens_on_one_Si": 4, "O_O_bonds": 0}, "structure_from_the_learned_potentials": {"cell_angstrom": [10.5, 10.5, 29.0], "elements": "O O O O O O O O O O Si O O Si O Si O Si Si Si O O Si O Si Si O O O O O O O O O Si Si Si Si O O O O Si Si Si Si O O O O O O Si O Si Si Si O Si Si O O O Si O O O O O O O Hf O O Hf O O O Hf Hf O Hf O Hf Hf Hf Hf O Hf O O Hf O O O Hf Hf Hf O O O O O O O O O O O O Hf Hf O Hf Hf O O O Hf O O Hf O O O O O Hf O O O O O O Hf O O Hf O O O O Hf O O O Pb Pb O Sc O O Pb O Sc Pb O Pb Pb O", "tags": "00000010100110011001011100111000000101111111001101010010101110101011111111121122221111221121212211222221111222121122121111112121212212212211222211111111111111111", "positions_angstrom": [[5.554, 1.892, 6.003], [6.562, 4.452, 5.495], [10.26, 9.547, 7.441], [0.335, 1.472, 8.559], [4.855, 10.169, 7.368], [3.696, 0.195, 5.027], [5.952, 4.748, 14.793], [0.95, 10.071, 5.114], [2.221, 10.469, 11.727], [6.982, 8.707, 7.469], [5.445, 3.518, 6.298], [6.229, 7.427, 14.813], [4.706, 0.506, 11.342], [2.313, 3.588, 5.931], [0.058, 5.784, 7.706], [4.266, 6.4, 9.211], [0.856, 3.672, 12.56], [0.138, 5.9, 6.092], [1.889, 1.726, 8.163], [5.965, 7.351, 13.26], [4.656, 7.613, 8.273], [2.832, 5.778, 8.608], [3.379, 6.365, 11.939], [7.82, 4.156, 9.85], [2.177, 0.62, 5.487], [10.296, 10.442, 8.769], [5.938, 3.407, 11.779], [3.814, 7.128, 10.614], [8.17, 2.073, 11.127], [8.821, 9.131, 5.41], [3.919, 3.954, 5.84], [5.776, 3.847, 7.887], [0.394, 7.495, 5.742], [2.238, 0.575, 7.096], [6.264, 9.827, 5.227], [5.829, 9.809, 11.311], [7.304, 8.705, 5.855], [3.218, 1.031, 10.966], [1.225, 5.585, 8.987], [3.224, 4.789, 11.621], [8.836, 0.06, 9.482], [7.23, 6.664, 12.48], [5.487, 8.693, 12.444], [1.919, 3.777, 11.393], [7.601, 5.665, 5.938], [6.919, 4.729, 8.691], [8.574, 0.558, 11.011], [7.942, 3.936, 16.621], [7.612, 5.646, 7.56], [8.299, 4.233, 12.468], [9.173, 5.46, 5.491], [10.021, 0.463, 11.774], [2.057, 3.175, 7.479], [10.387, 9.056, 5.898], [0.798, 9.698, 9.779], [5.102, 0.3, 5.884], [8.516, 5.758, 12.951], [5.566, 8.991, 8.233], [1.256, 4.191, 9.931], [0.733, 9.968, 11.368], [7.45, 3.479, 11.311], [7.103, 7.134, 5.4], [2.857, 2.435, 11.662], [1.957, 2.213, 5.065], [0.591, 7.058, 11.659], [1.336, 4.87, 5.581], [5.837, 9.336, 9.777], [9.83, 6.271, 12.186], [5.665, 5.604, 9.48], [0.816, 6.738, 10.086], [2.886, 1.35, 9.409], [7.35, 10.24, 11.676], [4.746, 1.383, 17.62], [1.332, 7.13, 20.358], [6.565, 9.134, 18.644], [1.304, 7.26, 22.441], [9.421, 0.034, 15.357], [1.511, 4.631, 20.022], [8.303, 5.894, 23.916], [10.054, 4.595, 23.545], [4.806, 2.01, 22.444], [4.806, 5.891, 23.913], [10.265, 5.749, 19.874], [3.251, 3.766, 14.349], [0.388, 0.58, 16.433], [8.47, 8.212, 18.554], [6.552, 9.843, 23.543], [6.556, 4.598, 23.543], [8.278, 6.822, 20.127], [8.264, 2.98, 18.412], [6.552, 8.371, 22.151], [0.138, 2.622, 15.557], [1.303, 2.009, 22.445], [6.811, 1.418, 18.132], [1.302, 8.7, 23.966], [8.302, 0.642, 23.92], [6.816, 0.279, 19.829], [10.068, 0.429, 19.779], [10.052, 9.845, 23.544], [3.055, 3.12, 22.159], [10.054, 3.121, 22.157], [8.301, 8.7, 23.963], [4.807, 3.451, 23.97], [10.234, 7.039, 18.348], [1.254, 1.721, 20.294], [6.474, 6.184, 17.822], [1.136, 9.669, 19.994], [4.8, 0.641, 23.915], [10.054, 8.37, 22.154], [3.054, 8.372, 22.153], [4.655, 10.438, 16.305], [8.303, 7.259, 22.438], [3.09, 5.898, 19.831], [2.588, 6.683, 18.061], [4.803, 7.259, 22.439], [3.055, 4.595, 23.546], [1.451, 9.195, 16.493], [1.304, 5.89, 23.914], [8.363, 1.682, 20.257], [6.24, 5.643, 19.747], [8.507, 9.627, 20.124], [9.999, 9.594, 18.048], [1.397, 8.311, 18.441], [4.535, 4.626, 19.378], [8.304, 3.452, 23.97], [4.624, 3.035, 16.776], [10.051, 5.842, 21.958], [8.277, 7.625, 16.59], [8.304, 2.008, 22.445], [4.827, 0.979, 19.869], [1.303, 3.448, 23.973], [3.046, 0.593, 21.959], [7.301, 4.028, 19.687], [3.054, 5.844, 21.959], [10.049, 0.592, 21.96], [2.822, 0.307, 19.871], [4.803, 8.699, 23.967], [6.551, 0.593, 21.959], [7.266, 5.851, 15.983], [4.789, 7.05, 20.357], [1.301, 0.64, 23.918], [6.555, 5.843, 21.956], [6.556, 3.122, 22.156], [3.052, 9.846, 23.544], [3.295, 9.151, 18.855], [0.312, 8.593, 12.057], [9.815, 4.207, 18.745], [1.393, 3.267, 18.275], [3.135, 9.608, 14.903], [2.734, 1.213, 18.086], [4.862, 4.156, 13.286], [1.862, 0.855, 14.909], [10.011, 1.633, 18.064], [9.821, 8.298, 15.188], [8.743, 5.768, 14.528], [1.596, 2.702, 14.201], [4.871, 8.288, 17.453], [1.96, 6.819, 12.526], [8.542, 2.619, 14.862], [3.978, 4.95, 16.239], [4.609, 6.351, 13.009]]}, "structure_after_r2SCAN": {"cell_angstrom": [10.5, 10.5, 29.0], "elements": "O O O O O O O O O O Si O O Si O Si O Si Si Si O O Si O Si Si O O O O O O O O O Si Si Si Si O O O O Si Si Si Si O O O O O O Si O Si Si Si O Si Si O O O Si O O O O O O O Hf O O Hf O O O Hf Hf O Hf O Hf Hf Hf Hf O Hf O O Hf O O O Hf Hf Hf O O O O O O O O O O O O Hf Hf O Hf Hf O O O Hf O O Hf O O O O O Hf O O O O O O Hf O O Hf O O O O Hf O O O Pb Pb O Sc O O Pb O Sc Pb O Pb Pb O", "tags": "00000010100110011001011100111000000101111111001101010010101110101011111111121122221111221121212211222221111222121122121111112121212212212211222211111111111111111", "positions_angstrom": [[5.554, 1.892, 6.003], [6.562, 4.452, 5.495], [10.26, 9.547, 7.441], [0.335, 1.472, 8.559], [4.855, 10.169, 7.368], [3.696, 0.195, 5.027], [6.041, 5.032, 14.809], [0.95, 10.071, 5.114], [2.244, 10.517, 11.703], [6.982, 8.707, 7.469], [5.445, 3.518, 6.298], [6.22, 7.661, 14.791], [4.73, 0.6, 11.299], [2.313, 3.588, 5.931], [0.058, 5.784, 7.706], [4.261, 6.409, 9.223], [0.874, 3.845, 12.544], [0.138, 5.9, 6.092], [1.889, 1.726, 8.163], [5.919, 7.471, 13.251], [4.656, 7.613, 8.273], [2.838, 5.8, 8.59], [3.37, 6.403, 11.945], [7.784, 4.17, 9.883], [2.177, 0.62, 5.487], [10.296, 10.442, 8.769], [5.932, 3.487, 11.892], [3.812, 7.16, 10.612], [8.165, 2.134, 11.211], [8.821, 9.131, 5.41], [3.919, 3.954, 5.84], [5.776, 3.847, 7.887], [0.394, 7.495, 5.742], [2.238, 0.575, 7.096], [6.264, 9.827, 5.227], [5.83, 9.884, 11.286], [7.304, 8.705, 5.855], [3.229, 1.096, 10.954], [1.235, 5.613, 8.982], [3.265, 4.837, 11.584], [8.838, 0.121, 9.479], [7.17, 6.776, 12.457], [5.439, 8.796, 12.417], [1.944, 3.851, 11.385], [7.601, 5.665, 5.938], [6.919, 4.729, 8.691], [8.585, 0.628, 11.015], [7.929, 4.334, 16.671], [7.612, 5.646, 7.56], [8.28, 4.348, 12.515], [9.173, 5.46, 5.491], [10.047, 0.51, 11.742], [2.057, 3.175, 7.479], [10.387, 9.056, 5.898], [0.816, 9.712, 9.762], [5.102, 0.3, 5.884], [8.48, 5.904, 12.918], [5.566, 8.991, 8.233], [1.267, 4.229, 9.915], [0.76, 10.012, 11.347], [7.43, 3.544, 11.382], [7.103, 7.134, 5.4], [2.822, 2.487, 11.627], [1.957, 2.213, 5.065], [0.578, 7.098, 11.62], [1.336, 4.87, 5.581], [5.837, 9.376, 9.761], [9.749, 6.37, 12.055], [5.662, 5.611, 9.467], [0.837, 6.788, 10.05], [2.901, 1.372, 9.387], [7.362, 10.279, 11.649], [4.79, 1.622, 17.549], [1.336, 7.515, 20.316], [6.503, 9.499, 18.578], [1.303, 7.612, 22.412], [9.332, 0.292, 15.257], [1.55, 5.013, 19.935], [8.303, 6.246, 23.887], [10.053, 4.947, 23.516], [4.806, 2.362, 22.414], [4.806, 6.243, 23.884], [10.272, 6.129, 19.872], [3.189, 4.1, 14.414], [0.216, 0.891, 16.392], [8.371, 8.492, 18.457], [6.551, 10.195, 23.514], [6.556, 4.95, 23.514], [8.273, 7.159, 20.149], [8.189, 3.335, 18.444], [6.552, 8.723, 22.122], [-0.113, 2.899, 15.51], [1.302, 2.361, 22.416], [6.839, 1.718, 18.09], [1.302, 9.052, 23.937], [8.301, 0.994, 23.891], [6.806, 0.603, 19.812], [10.029, 0.755, 19.75], [10.051, 10.197, 23.514], [3.054, 3.472, 22.13], [10.053, 3.473, 22.128], [8.3, 9.052, 23.934], [4.807, 3.803, 23.941], [10.182, 7.388, 18.329], [1.232, 2.095, 20.239], [6.864, 6.774, 17.915], [1.126, 10.052, 19.941], [4.8, 0.993, 23.886], [10.053, 8.722, 22.124], [3.053, 8.724, 22.124], [4.598, 10.636, 16.282], [8.303, 7.611, 22.409], [3.086, 6.314, 19.749], [2.524, 7.093, 17.996], [4.802, 7.611, 22.41], [3.054, 4.947, 23.516], [1.366, 9.53, 16.414], [1.304, 6.242, 23.885], [8.342, 2.026, 20.241], [6.3, 6.072, 19.729], [8.483, 9.926, 20.048], [9.956, 9.956, 17.992], [1.32, 8.699, 18.392], [4.549, 5.192, 18.994], [8.304, 3.804, 23.941], [4.837, 3.166, 16.513], [10.05, 6.194, 21.929], [8.403, 8.018, 16.418], [8.303, 2.36, 22.416], [4.838, 1.297, 19.848], [1.302, 3.8, 23.944], [3.046, 0.945, 21.93], [7.055, 4.309, 19.636], [3.053, 6.196, 21.93], [10.049, 0.944, 21.931], [2.818, 0.705, 19.832], [4.803, 9.051, 23.938], [6.55, 0.945, 21.93], [7.357, 6.248, 15.964], [4.794, 7.407, 20.328], [1.3, 0.992, 23.888], [6.555, 6.195, 21.927], [6.556, 3.474, 22.127], [3.052, 10.198, 23.515], [3.25, 9.56, 18.751], [0.345, 8.638, 12.028], [9.729, 4.518, 18.904], [1.305, 3.596, 18.251], [3.032, 9.959, 14.853], [2.825, 1.695, 18.095], [4.887, 4.29, 13.448], [1.795, 1.247, 14.98], [9.945, 1.981, 18.039], [9.909, 8.628, 15.005], [8.762, 6.026, 14.482], [1.472, 3.086, 14.314], [4.8, 8.582, 17.431], [1.924, 6.815, 12.503], [8.246, 2.868, 14.95], [4.074, 5.148, 16.412], [4.572, 6.466, 13.04]]}, "run_times": ["melt and quench of 2 cells with the learned potential PET-MAD, 64 runs (161 atoms): 2,574 to 8,389 s each on 4 vCPUs (AMD EPYC, Intel Xeon).", "r²SCAN relaxation, 128 runs (161 atoms): 114 to 1,259 s each on 16 vCPUs (AMD EPYC, Intel Xeon).", "HSE06 single point, 4 runs (161 atoms): 429 to 962 s each on 16 vCPUs (AMD EPYC, Intel Xeon)."]}